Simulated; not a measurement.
{"formula": "Y4CAsSe2", "space_group": "P2/m", "property": "orbital make-up of the electronic states", "method": {"name": "r²SCAN, with Löwdin's projections of the states", "program": "our DFT code", "known_error": "In our tests on 61 crystals, our DFT code and VASP agreed within 0.05 eV on a centre and 1 point on a share nine times in ten, but another choice of orbitals often changes a share by 10 to 60% of itself, and typically moves a centre by 0.1 eV, or by 0.3 for an early metal's d and 0.7 for a metal's p."}, "notes": ["Our DFT code projects the states on free atoms' orbitals, made orthogonal by Löwdin's method, and our own script averages over energy, so counts and shares are approximate.", "A shell's centre is the mean energy of the middle 80% of its filled states, over all its element's atoms, and its marks are the means around their 10% and 90% points. Its count includes its share of the bonds, so a formally empty shell has one too.", "Energies are from the Fermi level, and states are counted down to −17 eV. A shell may have gaps between its marks, so its centre is a mean and needn't be a level. Weight in a distant band can pull a mark far out, and the centre too.", "Densities of states are of both spins, and are converged to about 5%, except beside narrow peaks and in dips. Those at the Fermi level are averaged over about 0.1 eV, so beside a steep edge they take in its tail.", "The rest of the states lies in shells that aren't named, such as most elements' outer s, or in no orbital, as between the atoms. Most metals' empty p shells aren't projected on, so their neighbours' counts and shares take in part of that weight.", "The d shell of Y is wide enough to take in part of the neighbours' states, so its weight in the filled states and at the Fermi level can be too high.", "These states are calculated without spin–orbit coupling, which would split Se 4p."], "structure": {"cell": {"a": 6.895, "b": 3.927, "c": 6.984, "beta": 108.87}, "sites": [["Y", "2m", 0.2331, 0, 0.7786], ["Y", "2n", 0.2184, 0.5, 0.2132], ["C", "1a", 0, 0, 0], ["As", "1e", 0.5, 0.5, 0], ["Se", "1f", 0, 0.5, 0.5], ["Se", "1g", 0.5, 0, 0.5]], "relaxed_in": "r²SCAN", "starting_structure": "a calculated one from the Alexandria database"}, "values": {"filled_shells": {"Y 4d": {"electrons_per_atom": 1.9, "centre_eV": null, "lower_mark_eV": null, "upper_mark_eV": -1.0}, "C 2p": {"electrons_per_atom": 3.4, "centre_eV": -2.06, "lower_mark_eV": -2.9, "upper_mark_eV": -1.7}, "As 4s": {"electrons_per_atom": 1.4, "centre_eV": -11.33, "lower_mark_eV": -11.5, "upper_mark_eV": -10.8}, "As 4p": {"electrons_per_atom": 3.9, "centre_eV": -3.15, "lower_mark_eV": -4.6, "upper_mark_eV": -2.2}, "Se 4p": {"electrons_per_atom": 4.7, "centre_eV": -4.37, "lower_mark_eV": -5.6, "upper_mark_eV": -2.8}}, "states_at_the_fermi_level_per_eV_per_atom": 0.24, "mean_states_per_eV_per_atom_in_ranges_from_the_fermi_level": {"−1.5 to 0 eV": 0.093, "−0.3 to 0 eV": 0.2, "0 to 0.3 eV": 0.31, "0 to 1.5 eV": 0.34}, "shares_at_the_fermi_level_percent": {"Y 4d": 83, "Se 4p": 6, "C 2p": 4, "As 4p": 3, "the rest": 4}, "states_at_the_fermi_level_per_eV_per_atom_of_its_element": {"Y 4d": 0.4, "C 2p": 0.07, "As 4s": 0.002, "As 4p": 0.063, "Se 4p": 0.055}}, "ground_state": {"method": "r²SCAN", "program": "our DFT code", "energy_above_hull_meV_per_atom": 37, "magnetic_order": "none"}, "notes_on_the_results": {"notes": ["Part of Y 4d lies far down, among the s bands, which pull its lower mark down to −9.9 eV, and can pull its centre too, which comes out at −3.58 eV, so neither is given as a value.", "Within 1.5 eV of the Fermi level the density of states, per eV and atom and averaged over about 0.1 eV, is highest (0.51) at the upper end of that range. Within 1.5 eV of the Fermi level it is lowest (0.005) at −1.15 eV."]}, "run_times": {"this_property": ["Our DFT code, r²SCAN single point with density of states (8 atoms, 324 k-points, 1,700-point k-mesh for the density of states): 19 s on 16 vCPUs (AMD EPYC)."]}}